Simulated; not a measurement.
{"material": "amorphous Sb₃₄Ge₂₉Te₃₇", "family": "selector and phase-change alloys", "design": {"base": "Ge", "second": "Te", "second_percent": 37, "third": "Sb", "third_percent": 34, "fourth": null, "fourth_percent": 0}, "nominal_atomic_percent": {"Ge": 29.0, "Sb": 34.0, "Te": 37.0}, "method": "One cell of this glass, which learned potentials quenched from the melt and DFT then relaxed. One cell's values scatter about the glass's. The melts were cooled under a load, which was chosen to bring six trial glasses near their measured densities. So fast a quench leaves more disorder than a real glass has, and the composition may really crystallise or unmix. VASP then calculated the cells in r²SCAN+rVV10 at one k-point, without spin. A cell counts as relaxed if no force is over 0.15 eV/Å. A learned potential proposes how the ions follow a strain or a field, and directions in which it slides are pinned. That can leave one cell's modulus a fifth too high. The moduli are Voigt's averages, an upper bound. Neighbours are counted within 0.4 Å of the sum of their covalent radii but not across four-membered rings, and their means are over the atoms. The mean bond length averages each kind of bond's median. The formation energy is from the elements' crystals and molecules, whose runs had their own cutoff and k-meshes, with no correction. The electrons' responses are plain r²SCAN's. The spectrum is of independent electrons on a finer mesh, with the empty bands raised by HSE06's shift. Tauc's line is fitted where α is 100,000 to 400,000 per cm. The index is at 1550 nm, from that spectrum alone. The index leaves out the defects' absorption, below the Tauc gap or under 0.25 eV in r²SCAN. A nearly gapless cell's index can be a fifth from the others'.", "check_against_measurements": {"summary": "Against measurements on chalcogenide films and glasses, this method's mean error, and its root-mean-square error in a change, were: density 3% low and 4% (32 cases, and 1 with no value); Young's modulus 14% low and 20% (32 cases); index 7% high and 11% (18 cases); dielectric constant κ 4% high and 24% (8 cases, and 2 with no value); Tauc gap 22% low and 29% (27 cases). Over amorphous materials of all sorts, they were 1% high and 2% for 50 bond lengths, and 1% high and 13% for 53 coordination numbers. Between like materials the Tauc gap did no better than predicting no change. There were too few cases to judge dielectric constant κ. No formation energy or thermal conductivity was compared.", "properties": {"density": {"bar": "met", "least_change_taken_as_resolved": "10%"}, "Young's modulus": {"bar": "missed, with an error in a change of 20%, against a bar of 13% and 44% for predicting no change", "least_change_taken_as_resolved": "22%"}, "refractive index": {"bar": "missed, with an error in a change of 11%, against a bar of 3.5% and 22% for predicting no change", "least_change_taken_as_resolved": "13%"}, "mean bond length": {"bar": "missed, with an error in a change of 2.7% among films, against a bar of 2% and 22% for predicting no change", "least_change_taken_as_resolved": "4%"}, "mean coordination number": {"bar": "missed, with an error in a change of 13% (15% among films), against a bar of 10% and 69% for predicting no change", "least_change_taken_as_resolved": "17%"}}, "failed": {"Tauc gap, between like materials": "an error in a change of 29%, against a bar of 9% and 24% for predicting no change"}}, "atoms_in_the_cell": {"Ge": 29, "Sb": 34, "Te": 37}, "density_g_per_cm3": 5.764, "youngs_modulus_gpa": 31.972, "mean_coordination": 3.02, "mean_bond_length_angstrom": 2.746, "formation_energy_ev_per_atom": 0.07, "bulk_modulus_gpa": 24.358, "shear_modulus_gpa": 12.477, "failures": [], "structure_from_the_learned_potential": {"cubic_cell_side_angstrom": 14.629, "positions_angstrom": {"Ge": [[5.578, 1.731, 0.177], [12.391, 3.47, 8.041], [8.876, 10.447, 6.007], [6.657, 0.622, 5.551], [9.932, 2.553, 10.371], [13.412, 3.245, 2.009], [0.741, 11.812, 6.709], [14.022, 5.733, 14.187], [6.702, 2.713, 8.498], [9.348, 6.418, 5.282], [11.089, 4.809, 4.621], [3.067, 11.889, 9.699], [12.529, 1.657, 3.674], [13.284, 7.953, 13.295], [7.735, 13.763, 0.552], [6.055, 5.575, 13.304], [5.729, 7.454, 5.621], [6.949, 5.946, 9.259], [4.669, 13.892, 6.344], [12.917, 8.111, 10.895], [6.909, 9.703, 11.025], [11.515, 14.219, 2.89], [9.425, 9.818, 11.055], [10.447, 2.463, 4.736], [9.078, 14.545, 2.479], [10.248, 0.493, 6.343], [7.289, 9.088, 4.515], [6.511, 10.049, 13.499], [13.534, 4.105, 10.116]], "Sb": [[11.227, 8.687, 0.11], [11.722, 12.888, 5.174], [1.96, 9.481, 10.077], [12.968, 9.071, 4.379], [10.414, 11.141, 13.153], [3.943, 8.777, 1.883], [0.093, 6.471, 9.747], [3.96, 2.975, 5.332], [0.604, 14.35, 0.913], [8.296, 11.154, 0.545], [14.095, 2.152, 14.316], [4.353, 13.119, 11.727], [10.338, 7.388, 10.576], [9.955, 8.188, 7.217], [3.674, 4.94, 14.613], [13.477, 4.37, 5.822], [12.643, 13.033, 0.834], [14.45, 1.236, 5.552], [8.385, 2.387, 3.074], [13.61, 11.803, 12.688], [3.624, 7.893, 7.381], [1.79, 6.932, 5.336], [13.866, 10.541, 10.116], [2.891, 0.878, 7.463], [3.259, 3.735, 10.872], [9.819, 13.544, 11.226], [11.614, 0.701, 13.973], [11.64, 5.239, 1.979], [2.749, 8.632, 12.739], [1.859, 4.384, 6.636], [0.054, 13.076, 4.491], [1.048, 13.357, 8.859], [0.52, 9.543, 14.289], [4.916, 11.564, 7.757]], "Te": [[11.73, 4.001, 11.975], [2.926, 10.472, 5.935], [13.304, 10.228, 7.016], [6.214, 7.817, 0.344], [7.972, 13.188, 4.412], [8.739, 7.508, 2.985], [12.468, 0.848, 7.891], [12.553, 14.309, 11.472], [10.597, 10.624, 3.817], [4.202, 5.008, 8.271], [13.587, 6.938, 6.994], [2.251, 1.573, 3.517], [7.594, 0.969, 13.256], [3.249, 2.265, 13.658], [5.344, 7.021, 11.155], [4.204, 6.483, 3.549], [9.942, 4.194, 8.217], [9.758, 3.495, 0.843], [6.771, 12.347, 10.439], [9.487, 7.041, 13.319], [5.328, 14.149, 1.494], [5.644, 3.817, 1.752], [8.039, 0.315, 7.929], [3.148, 13.443, 4.212], [7.329, 8.54, 8.166], [7.443, 3.439, 11.053], [5.725, 10.643, 3.109], [7.09, 5.195, 5.877], [4.127, 11.141, 13.8], [4.601, 1.28, 9.685], [1.038, 4.286, 2.753], [10.331, 11.568, 9.281], [0.122, 10.566, 2.89], [0.841, 2.345, 10.264], [1.477, 5.844, 12.382], [1.251, 13.58, 12.874], [0.621, 7.219, 1.472]]}}, "structure_relaxed_by_dft": {"cubic_cell_side_angstrom": 14.674, "positions_angstrom": {"Ge": [[5.689, 1.9, 14.479], [12.475, 3.429, 8.042], [8.974, 10.668, 5.76], [6.298, 0.9, 5.987], [9.826, 2.721, 10.647], [13.531, 3.25, 2.095], [0.616, 11.819, 6.586], [13.966, 5.873, 14.596], [6.535, 2.547, 8.592], [9.438, 6.45, 5.408], [11.213, 4.808, 4.776], [3.007, 11.856, 9.705], [12.563, 1.677, 3.711], [13.323, 8.065, 13.582], [7.793, 13.991, 0.524], [6.056, 5.716, 13.129], [5.993, 7.716, 6.022], [7.711, 6.338, 9.289], [4.469, 13.913, 6.451], [13.01, 8.041, 11.127], [7.039, 9.744, 11.453], [11.511, 14.343, 2.799], [9.518, 9.88, 11.234], [10.524, 2.444, 4.937], [9.072, 0.091, 2.517], [10.198, 0.331, 6.414], [7.406, 9.144, 4.466], [6.413, 10.169, 13.795], [13.518, 4.128, 10.157]], "Sb": [[11.114, 8.786, 0.2], [11.777, 12.836, 4.979], [1.952, 9.421, 10.143], [12.506, 8.79, 4.65], [10.417, 11.202, 13.413], [3.969, 8.651, 2.055], [0.143, 6.443, 9.866], [4.71, 2.694, 4.451], [0.46, 14.318, 0.825], [8.232, 11.338, 0.693], [14.072, 2.148, 14.385], [4.26, 13.138, 11.774], [10.363, 7.406, 10.736], [10.154, 8.491, 7.003], [3.701, 5.172, 14.548], [13.631, 4.433, 5.871], [12.453, 13.107, 0.651], [14.611, 0.932, 5.322], [8.537, 2.592, 3.166], [13.713, 11.844, 12.666], [3.641, 7.698, 7.488], [2.278, 6.584, 5.19], [13.918, 10.425, 10.174], [2.563, 0.694, 7.62], [3.044, 3.566, 11.012], [9.61, 13.809, 10.851], [11.541, 0.803, 13.86], [11.861, 5.357, 2.149], [2.681, 8.636, 12.841], [2.625, 3.857, 6.178], [14.628, 12.942, 4.246], [0.927, 13.305, 8.834], [0.474, 9.897, 14.243], [4.811, 11.514, 7.694]], "Te": [[11.759, 4.227, 12.061], [2.753, 10.333, 6.028], [13.184, 10.307, 7.035], [6.183, 7.845, 0.378], [7.703, 13.658, 4.506], [8.6, 7.259, 3.049], [12.657, 0.792, 7.696], [12.291, 0.043, 11.218], [10.587, 10.7, 3.518], [4.172, 4.844, 8.367], [13.986, 6.99, 6.977], [2.54, 1.159, 3.31], [7.741, 1.017, 13.074], [3.138, 2.408, 13.803], [5.605, 7.593, 10.806], [4.682, 6.412, 3.611], [9.989, 4.077, 8.298], [9.939, 3.656, 0.968], [6.612, 12.145, 10.442], [9.451, 7.03, 13.395], [5.418, 14.605, 1.472], [6.182, 4.184, 1.004], [8.191, 0.268, 8.471], [3.261, 13.22, 4.183], [7.562, 8.83, 8.153], [7.194, 3.633, 11.086], [5.678, 10.628, 3.207], [7.19, 5.352, 6.42], [4.001, 11.207, 13.899], [4.399, 1.121, 9.806], [1.309, 4.02, 2.619], [10.304, 11.52, 9.334], [14.258, 9.725, 2.514], [0.644, 2.253, 10.352], [1.282, 5.834, 12.603], [1.112, 13.79, 12.734], [0.478, 6.968, 2.143]]}}, "run_times": ["melt and quench on a learned NEP in LAMMPS, and an anneal on PET-MAD-S 1.6, 6 runs (100 atoms): 692 to 1,111 s each on 4 vCPUs (AMD EPYC, Intel Xeon).", "r²SCAN+rVV10 relaxation in VASP, 6 runs (100 atoms): 587 to 1,745 s each on 16 vCPUs (AMD EPYC, Intel Xeon).", "r²SCAN response to a field in VASP, with no result, 2 runs: 70 to 8,565 s each on 16 vCPUs (AMD EPYC).", "r²SCAN+rVV10 elastic constants in VASP, 6 runs (100 atoms): 827 to 1,634 s each on 16 vCPUs (AMD EPYC, Intel Xeon).", "HSE06 levels in VASP, 4 runs (100 atoms): 179 to 264 s each on 16 vCPUs (AMD EPYC).", "r²SCAN optical spectrum in VASP, 4 runs (100 atoms): 389 to 1,332 s each on 16 vCPUs (AMD EPYC, Intel Xeon).", "r²SCAN response to a field in VASP, 2 runs (100 atoms): 2,969 to 5,701 s each on 16 vCPUs (Intel Xeon).", "r²SCAN+rVV10 force constants in VASP, 2 runs (100 atoms): 543 to 686 s each on 16 vCPUs (AMD EPYC)."]}